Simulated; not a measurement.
{"formula": "LaScRuO6", "space_group": "P312", "property": "magnetic ordering temperature, exchange couplings and magnons", "method": {"name": "r²SCAN linear response, with a classical Monte Carlo", "program": "The DFT code and UppASD 6.0.2"}, "notes": ["These values belong to the calculated collinear order, which may well not be the real one, and another order would have others.", "The spins are turned slightly, with all the electrons free to relax, and the energy is mapped on E = −Σ J e·e over pairs of unit vectors, so a positive J favours parallel spins.", "The Curie–Weiss temperature is much rougher than an ordering temperature, and can have the wrong sign where couplings compete.", "A coupling's neighbours are the number of such pairs that an atom of its first site has, on average.", "The remaining notes are on the crystal's structure and ground state.", "Without a U, r²SCAN can turn an insulating oxide or halide with moments into a metal.", "r²SCAN can give a metal moments that are too large, or that the real one lacks, and can choose the wrong order."], "caution": "Some of these results are doubtful; see the notes after them.", "values": {"curie_temperature_K": 244, "mean_field_temperature_K": 316, "curie_weiss_temperature_K": 316, "model_keeps_the_order": true, "magnon_bandwidth_meV": 129, "spin_wave_stiffness_meV_Å2": 394, "exchange_stiffness_pJ_per_m": 2.6, "mean_spins_with_what_they_induce_μB": {"Ru": 2.0}, "chief_couplings": [{"pair": "Ru–Ru", "distance_Å": 5.13, "neighbours": 2, "J_meV": 13.8}, {"pair": "Ru–Ru", "distance_Å": 5.28, "neighbours": 6, "J_meV": 7.0}, {"pair": "Ru–Ru", "distance_Å": 7.36, "neighbours": 6, "J_meV": 2.7}, {"pair": "Ru–Ru", "distance_Å": 7.36, "neighbours": 6, "J_meV": -0.3}]}, "structure": {"cell": {"a": 5.275, "c": 5.131}, "sites": [["La", "1a", 0, 0, 0], ["Sc", "1d", "1/3", "2/3", 0.5], ["Ru", "1f", "2/3", "1/3", 0.5], ["O", "6l", 0.3784, 0.0246, 0.7118]], "relaxed_in": "r²SCAN", "starting_structure": "a calculated one from the Alexandria database"}, "ground_state": {"method": "r²SCAN", "program": "dft", "energy_above_hull_meV_per_atom": 78, "magnetic_order": "ferromagnetic"}, "notes_on_the_results": {"notes": ["An oxide or a halide without a gap is often a false metal, whose couplings can be far from the real crystal's.", "In this calculation it is a metal.", "All of one atom's couplings add up to: Ru +81.7 meV. The model fades them out between 12 and 24 Å, and each sum is of the faded ones, though the chief couplings are given whole.", "In the model this order is stable against every small turn, so no spiral, canting or other order lies lower.", "The magnons are from linear spin-wave theory without anisotropy. Their stiffness is the geometric mean of three principal values that run from 350 to 500 meV Å². The higher magnons would be broadened by the electrons' spin flips.", "The response is on a k-mesh of 1,000 points, with a smearing of 0.1 eV.", "A metal's distant couplings converge slowly. In our test on 142 metals of up to 16 atoms, by the force theorem, a k-mesh 1.5 times as fine, with the couplings faded out by 36 Å, changed the mean-field temperature by a median 1%. It changed those stiffnesses and magnon speeds that we would give as values by a median 3%, and one in ten by over 14%, and it reversed the order's stability against small turns in 9 of the metals.", "The remaining notes are on the crystal's structure and ground state.", "The Ru ions lie on a symmetry axis and, by a rough count from the net moment, may have their d level partly filled. Uniform strains that split it led to no clearly lower state, but no run started from a Jahn–Teller distortion that alternates from ion to ion. So r²SCAN could have missed a gap that needs such a distortion, or an order of the orbitals or charges.", "The ground state leaves out spin–orbit coupling, which is strong on Ru, and can change or remove the moments, and with them the order and any gap."]}, "run_times": {"this_property": ["r²SCAN single point (9 atoms, 150 k-points, spin-polarised, light settings): 11 s on 4 vCPUs (AMD EPYC).", "r²SCAN single point with exchange couplings (9 atoms, 10×10×10 k-mesh, spin-polarised): 6.0 min on 4 vCPUs (Intel Xeon).", "UppASD, classical Heisenberg Monte Carlo temperature scan with the model's ground state and spin waves (1 spin and 232 couplings per cell, supercells of some thousands of spins): 3.6 min on 2 vCPUs (AMD EPYC).", "Together these used 32 vCPU-minutes."]}}